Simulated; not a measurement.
{"reaction": "Ru(dmae)3 → Ru(dmae)2 + dmae", "what": "Loss of dmae from tris(2-dimethylaminoethoxo)ruthenium as a radical, in the gas", "ligands": {"dmae": "2-dimethylaminoethoxo"}, "about": "Each species is calculated as one uncharged molecule in vacuum, in its lowest form found, whatever its form in a real solid, liquid or vapour. Molecules are chosen to fill series, and some have never been made.", "series": ["Loss of dmae from M(dmae)3 as a radical, in the gas", "Loss of X from RuX3 as a radical, in the gas"], "method": {"program": "The DFT code, in Gaussian basis sets, with all electrons and scalar relativity (X2C).", "structures": "Shapes, conformers and spins were searched with the learned potential OrbMol-v2. The lowest few of each spin were then relaxed in PBE0-D3(BJ), which also gave the harmonic vibrations. That used x2c-TZVPPall on C and H, and the energies' basis on other atoms.", "energies": "Single points on those structures, each with a search for lower electronic states, in x2c-TZVPPall (quadruple zeta from K on) with added diffuse functions, and with no counterpoise correction. Open shells are unrestricted, and so is a singlet where that lowers it. Each species has the spin that is lowest in ωB97M-V, which is the main method. ωB97M(2) is a double hybrid. Its second-order term can fail badly for a partly filled d shell, above all in the first row.", "thermal_terms": "An ideal gas at 1 bar, of rigid rotors with PBE0-D3(BJ)'s unscaled harmonic vibrations. The entropy of modes under about 100 cm⁻¹ is damped by Grimme's formula. Only one conformer counts, so entropies and free energies of floppy molecules are rough. All the methods share these terms, and the spin–orbit shift.", "charges_and_bond_orders": "Intrinsic charges and spin populations come from the DFT code's own form of intrinsic atomic orbitals, and bond orders are Wiberg–Mayer indices in similar orbitals.", "spin_orbit_coupling": "Its shift is that of self-consistent two-component PBE0, in a triple-zeta basis with spin–orbit core potentials on heavy atoms. A light degenerate radical has its first-order lowering instead, and a free F, Cl or Br atom has its hydride's shift plus that lowering (an atom's from the DFT code's built-in PBE atom)."}, "check_against_measurements": "This reaction counts as unchecked, as the check had too few cases like it. On 30 measured transition metals' bond enthalpies (nearly all to F, Cl or methyl, and none of them to Zr or Hf), ωB97M-V is off by a mean of 18 kJ/mol (4.8%), and passes the marks that were set beforehand.", "check_of_the_search": "Of 139 random reactions that were searched again, with 2.5 times the effort and other random starts, 0 of 263 species and 2 of 32 saddles came out over 4 kJ/mol lower. The largest fall in a barrier was 41 kJ/mol (13%). The reaction enthalpies moved by a mean of 0.1 kJ/mol (0.04%). That leaves out 1 whose repeat hadn't ended.", "doubts": ["Some of these results are doubtful; see the notes after them."], "products_less_reactants": {"enthalpy_at_298_K_kJ_per_mol": {"ωB97M-V": 272.0, "PBE0-D3(BJ)": 235.9, "r²SCAN-D4": 245.6, "ωB97M(2)": 295.4}, "agreement": "The 4 values agree on its sign. They span 59 kJ/mol, or 22% of ωB97M-V's.", "its_parts_kJ_per_mol": {"ωB97M-V electronic energy": 290.0, "spin–orbit shift": -0.7, "PBE0-D3(BJ) zero-point energy": -22.2, "heating to 298 K": 4.9}, "PBE0-D3(BJ)_entropy_at_298_K_J_per_mol_K": 247, "ωB97M-V_Gibbs_energy_at_1_bar_kJ_per_mol": {"298 K": 198, "500 K": 149, "700 K": 100}, "D3(BJ)_dispersion's_part_of_PBE0's_value_kJ_per_mol": 41.8}, "the_broken_bond_in_PBE0-D3(BJ)": {"ligand": "dmae", "binds": "by 2 of its 2 possible donor atoms", "distances_Å": {"Ru–O": 2.019, "Ru–N": 2.288}, "sum_of_those_bonds'_orders": 0.81, "ligand's_intrinsic_charge_e": -0.43, "ligand's_Bader_charge_e": -0.54, "electronic_energy_to_part_the_unrelaxed_fragments_kJ_per_mol": 456, "their_relaxation_afterwards_kJ_per_mol": {"the rest": -154, "the ligand": -48}}, "ceilings_on_the_rate": {"method": "A rough ceiling, as no path was searched: the equilibrium constant, times the rate at which the two products would rejoin if every collision of hard spheres 5 Å across did so, and at most kT/h. A barrier to rejoining, a change of spin or the need to line up makes the real rate lower, perhaps by powers of ten. It's the forward rate alone, in the high-pressure limit, so a small molecule at a reactor's pressure can be far slower, and a surface far faster. The rates aren't checked against measurements, and an error of 10 kJ/mol changes one 8-fold at 300 °C. The methods share their entropies, whose error can be tenfold too, and isn't in the spread.", "200 °C": {"log10_of_the_rate_per_s": {"ωB97M-V": -7.5, "PBE0-D3(BJ)": -3.5, "r²SCAN-D4": -4.5, "ωB97M(2)": -10.0}, "spread_across_methods_in_powers_of_ten": 6.6, "in_ωB97M-V": {"set_by": "the products' parting", "ΔH_kJ_per_mol": 271, "log10_of_the_prefactor_of_exp(−ΔH/RT)_per_s": 22.5}}, "300 °C": {"log10_of_the_rate_per_s": {"ωB97M-V": -2.3, "PBE0-D3(BJ)": 1.0, "r²SCAN-D4": 0.1, "ωB97M(2)": -4.4}, "spread_across_methods_in_powers_of_ten": 5.4, "in_ωB97M-V": {"set_by": "the products' parting", "ΔH_kJ_per_mol": 271, "log10_of_the_prefactor_of_exp(−ΔH/RT)_per_s": 22.4}}, "400 °C": {"log10_of_the_rate_per_s": {"ωB97M-V": 1.3, "PBE0-D3(BJ)": 4.1, "r²SCAN-D4": 3.4, "ωB97M(2)": -0.5}, "spread_across_methods_in_powers_of_ten": 4.6, "in_ωB97M-V": {"set_by": "the products' parting", "ΔH_kJ_per_mol": 270, "log10_of_the_prefactor_of_exp(−ΔH/RT)_per_s": 22.3}}}, "species": [{"species": "Ru(dmae)3", "name": "tris(2-dimethylaminoethoxo)ruthenium", "formula": "C12H30N3O3Ru", "spin": "doublet", "⟨S²⟩_in_ωB97M-V": 0.753, "spins_tried": ["doublet", "quartet", "sextet"], "starts_relaxed": {"by the learned potential": 54, "by DFT, until clearly higher": 9}, "in_PBE0-D3(BJ)": {"bonds_to_the_centre": [{"ligand": "dmae", "count": 1, "binds": "by 2 of its 2 possible donor atoms", "distances_Å": {"Ru–O": 2.019, "Ru–N": 2.288}, "sum_of_those_bonds'_orders": 0.81, "ligand's_intrinsic_charge_e": -0.43}, {"ligand": "dmae", "count": 1, "binds": "by 2 of its 2 possible donor atoms", "distances_Å": {"Ru–O": 1.977, "Ru–N": 2.189}, "sum_of_those_bonds'_orders": 0.98, "ligand's_intrinsic_charge_e": -0.34}, {"ligand": "dmae", "count": 1, "binds": "by 2 of its 2 possible donor atoms", "distances_Å": {"Ru–O": 1.964, "Ru–N": 2.231}, "sum_of_those_bonds'_orders": 0.98, "ligand's_intrinsic_charge_e": -0.3}], "angles_degrees": {"N–Ru–N": [98, 101, 160], "N–Ru–O": [76, 81, 82, 83, 89, 94, 95, 97, 170], "O–Ru–O": [95, 96, 168]}, "centre's_charge_e": {"intrinsic": 1.06, "Bader": 1.44}, "centre's_intrinsic_spin_population": 0.8, "dipole_moment_D": 3.25, "highest_filled_level_eV": -4.5, "orbital_gap_eV": 3.82, "zero_point_energy_kJ_per_mol": 1153.6, "entropy_at_298_K_J_per_mol_K": 619, "strongest_harmonic_infrared_bands_[cm⁻¹,km/mol]": [[1126, 204], [2917, 286], [2984, 214], [3007, 242], [3020, 285]], "atoms_Å": "Ru 0.000 0.000 0.000; O -1.241 -1.526 0.456; C -0.662 -2.632 1.037; C 0.792 -2.373 1.447; N 0.939 -0.967 1.849; C 2.339 -0.612 2.055; C 0.245 -0.815 3.127; H -1.234 -2.935 1.930; H -0.667 -3.521 0.379; H 1.102 -3.041 2.265; H 1.473 -2.541 0.617; H 2.908 -0.782 1.148; H 2.407 0.449 2.291; H 2.777 -1.200 2.873; H 0.418 0.177 3.531; H 0.626 -1.550 3.848; H -0.821 -0.975 2.986; O 1.329 1.462 -0.064; C 0.827 2.703 0.312; C -0.688 2.724 0.231; N -1.242 1.541 0.935; C -2.647 1.324 0.566; C -1.205 1.809 2.370; H 1.213 3.498 -0.344; H 1.160 2.971 1.331; H -1.109 3.645 0.658; H -0.991 2.635 -0.809; H -3.259 2.175 0.888; H -2.993 0.411 1.049; H -2.710 1.192 -0.510; H -1.792 2.709 2.592; H -0.183 1.974 2.702; H -1.639 0.976 2.915; O -1.001 0.563 -1.593; C -0.524 0.114 -2.809; C 0.948 -0.168 -2.690; N 1.191 -1.081 -1.546; C 0.678 -2.412 -1.891; C 2.640 -1.139 -1.365; H -1.066 -0.782 -3.157; H -0.670 0.880 -3.586; H 1.371 -0.609 -3.604; H 1.469 0.762 -2.460; H -0.408 -2.400 -1.884; H 1.016 -3.144 -1.161; H 1.046 -2.717 -2.878; H 2.990 -0.160 -1.042; H 2.902 -1.890 -0.620; H 3.132 -1.414 -2.306"}}, {"species": "Ru(dmae)2", "name": "bis(2-dimethylaminoethoxo)ruthenium", "formula": "C8H20N2O2Ru", "spin": "triplet", "⟨S²⟩_in_ωB97M-V": 2.006, "spins_tried": ["singlet", "triplet", "quintet"], "electronic_energies_of_other_low_spins_over_this_one_kJ_per_mol": {"broken-symmetry singlet (a mixture of spins, with ⟨S²⟩ = 0.57 in ωB97M-V)": {"ωB97M-V": 8.8, "PBE0-D3(BJ)": 10.8, "r²SCAN-D4": 3.0, "ωB97M(2)": -0.8}}, "starts_relaxed": {"by the learned potential": 74, "by DFT, until clearly higher": 5}, "in_PBE0-D3(BJ)": {"bonds_to_the_centre": [{"ligand": "dmae", "count": 2, "binds": "by 2 of its 2 possible donor atoms", "distances_Å": {"Ru–O": 1.97, "Ru–N": 2.128}, "sum_of_those_bonds'_orders": 0.98, "ligand's_intrinsic_charge_e": -0.37}], "angles_degrees": {"N–Ru–N": [179], "N–Ru–O": [83, 97], "O–Ru–O": [177]}, "centre's_charge_e": {"intrinsic": 0.74, "Bader": 1.03}, "centre's_intrinsic_spin_population": 1.8, "dipole_moment_D": 0.05, "highest_filled_level_eV": -4.5, "orbital_gap_eV": 3.33, "zero_point_energy_kJ_per_mol": 763.1, "entropy_at_298_K_J_per_mol_K": 511, "strongest_harmonic_infrared_bands_[cm⁻¹,km/mol]": [[529, 174], [1124, 303], [2934, 217], [3002, 188], [3009, 360]], "atoms_Å": "Ru 0.000 0.000 0.000; O 1.583 0.399 1.102; C 2.434 -0.681 1.285; C 2.403 -1.579 0.062; N 0.999 -1.853 -0.315; C 0.898 -2.276 -1.711; C 0.410 -2.882 0.544; H 2.159 -1.261 2.183; H 3.471 -0.351 1.445; H 2.851 -1.041 -0.776; H 2.955 -2.518 0.209; H -0.154 -2.384 -1.970; H 1.423 -3.226 -1.874; H 1.336 -1.511 -2.351; H 0.490 -2.582 1.587; H -0.644 -2.991 0.289; H 0.920 -3.845 0.406; O -1.634 -0.442 -1.007; C -2.648 0.497 -0.885; C -2.053 1.883 -0.713; N -1.006 1.846 0.331; C -1.593 1.854 1.672; C -0.089 2.977 0.200; H -3.295 0.506 -1.775; H -3.309 0.265 -0.032; H -1.557 2.165 -1.644; H -2.810 2.644 -0.477; H -2.128 2.794 1.859; H -0.795 1.740 2.405; H -2.287 1.022 1.776; H 0.712 2.866 0.930; H 0.349 2.973 -0.797; H -0.611 3.930 0.360"}}, {"species": "dmae", "name": "2-dimethylaminoethoxyl radical", "formula": "C4H10NO", "smiles": "CN(C)CC[O]", "spin": "doublet", "⟨S²⟩_in_ωB97M-V": 0.758}], "notes_on_the_results": {"doubts": ["In ωB97M-V the broken-symmetry singlet (a mixture of spins, with ⟨S²⟩ = 0.57 in ωB97M-V) of Ru(dmae)2 is only 9 kJ/mol higher, which is too little to be sure of its spin."]}, "run_times": ["search over shapes, conformers and spins, with the learned potential OrbMol-v2, 3 runs (16 to 49 atoms): 62 to 1,437 s each on 4 vCPUs (AMD EPYC).", "PBE0-D3(BJ) relaxations and vibrations, in the DFT code (49 atoms): 3,024 s on 32 vCPUs (AMD EPYC).", "single points in four functionals, with PBE0's charges and bond orders, in the DFT code (49 atoms): 599 s on 32 vCPUs (AMD EPYC).", "PBE0-D3(BJ) relaxations and vibrations, in the DFT code (33 atoms): 2,143 s on 16 vCPUs (AMD EPYC).", "single points in four functionals, with PBE0's charges and bond orders, in the DFT code, 2 runs (33 atoms): 569 to 732 s each on 16 vCPUs (AMD EPYC).", "PBE0-D3(BJ) relaxations and vibrations, in the DFT code (16 atoms): 90 s on 4 vCPUs (AMD EPYC).", "single points in four functionals, with PBE0's charges and bond orders, in the DFT code (16 atoms): 119 s on 4 vCPUs (AMD EPYC).", "PBE0 single points without and with spin–orbit coupling, in the DFT code, 2 runs (33 to 49 atoms): 220 to 646 s each on 16 vCPUs (AMD EPYC).", "PBE0 single points without and with spin–orbit coupling, in the DFT code (16 atoms): 62 s on 4 vCPUs (AMD EPYC).", "PBE0-D3(BJ) single points of the two unrelaxed fragments, in the DFT code (33 atoms): 63 s on 16 vCPUs (AMD EPYC)."]}